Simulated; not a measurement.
{"formula": "CaMg2CrN4", "space_group": "Pmn2_1", "property": "band gap under pressure", "method": {"name": "r²SCAN, from cells of slightly less and more volume with the shape and atoms relaxed, at 0 K", "program": "dft", "known_error": "In our tests of r²SCAN on nine mostly stiff crystals without moments, the gap's dE/d ln V was on average 1.0 eV from the measured one and its dE/dP 7 meV per GPa, though a soft crystal's error per GPa can be many times that."}, "notes": ["The remaining notes are on the crystal's structure and ground state.", "The gap in r²SCAN is typically 20 to 30% too narrow, by our tests."], "structure": {"cell": {"a": 7.018, "b": 5.681, "c": 5.235}, "sites": [["Ca", "2a", 0, 0.1529, 0], ["Mg", "4b", 0.2442, 0.3312, 0.4818], ["Cr", "2a", 0, 0.8096, 0.4691], ["N", "2a", 0, 0.1183, 0.5249], ["N", "2a", 0, 0.7686, 0.1426], ["N", "4b", 0.202, 0.6775, 0.5906]], "relaxed_in": "r²SCAN", "starting_structure": "a calculated one from the Alexandria database"}, "values": {"gap_slope_with_pressure_meV_per_GPa": 14.2, "gap_slope_with_log_volume_eV": -1.67, "least_direct_gap_slope_with_log_volume_eV": -2.31, "hydrostatic_bulk_modulus_GPa": 118}, "ground_state": {"method": "r²SCAN", "program": "dft", "energy_above_hull_meV_per_atom": 24, "band_gap_eV": 1.99, "magnetic_order": "none"}, "notes_on_the_results": {"notes": ["With 2% less and more volume (steps of 0.02 in ln V), and the shape and atoms relaxed, the pressure changes by +2.42 and −2.28 GPa, which is a bulk modulus of 118 GPa. Each 1% of volume changes a by 0.08%, b by 0.47% and c by 0.45%.", "The r²SCAN gap changes by +33 meV when squeezed and by −34 meV when stretched, so dE/d ln V is −1.67 eV and dE/dP is 14.2 meV per GPa.", "The least direct gap changes by +47 meV when squeezed and by −46 meV when stretched, so its dE/d ln V is −2.31 eV and its dE/dP is 19.6 meV per GPa."]}, "run_times": {"this_property": ["r²SCAN relaxation in a fixed cell, 8 runs (16 atoms, 200 k-points): from 13 s (2 steps) to 27 s (5 steps) on 16 vCPUs (AMD EPYC), summing to 2.5 min.", "r²SCAN single point with band energies, 3 runs (16 atoms, 48 k-points, bands at 45 k-points): 22 to 26 s each on 4 vCPUs (AMD EPYC), summing to 72 s.", "Together these used 44 vCPU-minutes."]}}